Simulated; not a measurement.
{"material": "amorphous Ca₀.₈Si₀.₂O₁.₂ on monolayer WSe₂", "family": "amorphous insulators on monolayer channels", "design": {"channel": "WSe2", "host": "Ca", "guest": "Si", "share": 0.2, "nitrogen": 0}, "what": "one periodic stack of amorphous Ca₀.₈Si₀.₂O₁.₂ and monolayer WSe₂, with two interfaces", "formula": "Ca48W12H8O76Se24Si12", "method": "A stack is periodic, with one perfect trigonal prismatic sheet of 12 formula units between the two faces of a film of the insulator. The film was melted and quenched alone by the learned potential PET-MAD, with every mass set to 25 u, and four hydrogens on each face, which extra anions balance (two H₂O in an oxide). Restraints kept it within 21 Å, the anions apart, and each hydrogen on an anion near its face. That potential, with D3's dispersion, laid the sheet on the film and set the stack's height. Then r²SCAN+rVV10 relaxed its atoms for up to about eight steps at Γ, and r²SCAN at one other k-point lined up the sheet and the film's middle by the potentials at their atoms. The insulator's edges are medians over 6 cells of the glass alone, which PET-MAD quenched and r²SCAN relaxed. They are from PBE0 with 1/ε∞ of exact exchange, in one snapshot of PET-MAD's zero-point and 300 K vibrations. The sheet is cut from the 2H crystal, as r²SCAN+rVV10 relaxes that. Its edges are the free sheet's in HSE06, each moved as spin–orbit coupling moves r²SCAN's. The code is our DFT code, but for the crystal, the spin–orbit shifts and the glass's ε∞, which are VASP's.", "check_against_measurements": {"summary": "This method failed its check, against 20 barriers for holes by photoemission on MoS₂ and WS₂ of one or more layers. A change of insulator was 1.31 eV off (root mean square), where 0.5 was allowed and predicting no change gives 1.28. The values were 1.0 eV off, and the worst, one each of TiO₂ and ZnO, 2.5 eV. Three changes of channel on silica were 0.95 eV off, against 0.57. Six conduction edges by internal photoemission were from 0.4 eV too low to 1.4 eV too high. These figures are from before hydrogen was tethered to the anions in the melt. The channel's gap, which the barrier for electrons subtracts, is unchecked, as are the density, the permittivity and the bonds.", "properties": {}}, "caveats": ["The barriers rest on the dipoles of the film's faces, which the potential and the assumed amount of hydrogen set, and the standard errors leave that out. The potential feels no long-range field, and nothing keeps a film unpolarised. So a stack's barriers are for the film's middle, between faces whose own can differ by 2 eV. An insulator that is grown on a sheet may meet it quite differently, and its screening of the sheet's gap isn't included.", "A stack has a gap if r²SCAN gives it over 0.3 eV at its one k-point. The others are averaged in, and the mean is unsound if they are the majority.", "By our own rule, a cell is partly crystallised if its cations' strongest Bragg peak is over half a perfect crystal's. Glassy ones have 0.15 to 0.4 of it, and some lie between.", "The hybrid's gaps of these glasses can miss those of real films by about 2 eV either way. Silica's is 9.9 eV against a measured 8.9 (Afanas'ev and Stesmans, 2000).", "The quick quench leaves defects in some films, such as molecules of water, or silicon with under four anions."], "this_stack": {"electron_barrier_ev": 2.316, "hole_barrier_ev": 1.839, "r2scan_gap_at_one_k_point_ev": 1.297}, "mean_of_all_stacks": {"electron_barrier_ev": 2.798, "hole_barrier_ev": 1.356, "percent_with_a_gap": 100.0}, "partly_crystallised": false, "strongest_bragg_peak_of_the_cations": 0.23, "closest_pair_across_without_hydrogen": {"atoms": "Se–O", "angstrom": 2.89}, "hydrogens_on_no_anion": 0, "oxygens_with_two_or_more_hydrogens": 0, "silicons_with_under_four_anions": 0, "quench_ps": 15.0, "structure_from_learned_potential": {"lattice_angstrom": [[11.424, 0.0, 0.0], [-5.712, 9.894, 0.0], [0.0, 0.0, 24.863]], "sites_fractional": [["W", 0.1618, 0.7012, 0.0674], ["Se", 0.8312, 0.3718, 0.9992], ["Se", 0.8277, 0.367, 0.1338], ["W", 0.3297, 0.0358, 0.0661], ["Se", 0.9945, 0.6993, 0.0013], ["Se", 0.9957, 0.7008, 0.1348], ["W", 0.1617, 0.202, 0.0669], ["Se", 0.8299, 0.8665, 0.0014], ["Se", 0.8292, 0.869, 0.1334], ["W", 0.3276, 0.5342, 0.0671], ["Se", 0.9957, 0.2023, 0.9996], ["Se", 0.9935, 0.2005, 0.1334], ["W", 0.4935, 0.8693, 0.0651], ["Se", 0.1619, 0.5348, 0.0002], ["Se", 0.1617, 0.5347, 0.1344], ["W", 0.4951, 0.369, 0.0669], ["Se", 0.1621, 0.0353, 0.0005], ["Se", 0.1641, 0.0358, 0.1338], ["W", 0.6613, 0.7013, 0.0677], ["Se", 0.3285, 0.3684, 0.9998], ["Se", 0.328, 0.3674, 0.1336], ["W", 0.8287, 0.0358, 0.0661], ["Se", 0.4948, 0.7001, 0.0001], ["Se", 0.4945, 0.7046, 0.1326], ["W", 0.6632, 0.2056, 0.0648], ["Se", 0.3258, 0.8671, 0.9989], ["Se", 0.3291, 0.8695, 0.133], ["W", 0.8282, 0.5342, 0.0676], ["Se", 0.4953, 0.2039, 0.9986], ["Se", 0.4969, 0.2021, 0.1327], ["W", 0.9968, 0.8676, 0.0678], ["Se", 0.6622, 0.5362, 0.0012], ["Se", 0.6611, 0.5348, 0.1346], ["W", 0.995, 0.3684, 0.067], ["Se", 0.6626, 0.0368, 0.9988], ["Se", 0.6594, 0.0378, 0.1304], ["Si", 0.7966, 0.2936, 0.5083], ["O", 0.7196, 0.9792, 0.236], ["O", 0.0755, 0.7903, 0.7503], ["O", 0.6461, 0.009, 0.3478], ["Ca", 0.512, 0.1183, 0.6066], ["O", 0.2893, 0.0463, 0.6357], ["O", 0.877, 0.8317, 0.7953], ["Ca", 0.3129, 0.2357, 0.7569], ["O", 0.206, 0.8225, 0.3561], ["O", 0.7314, 0.5182, 0.8079], ["Ca", 0.1527, 0.3912, 0.5452], ["O", 0.8805, 0.0658, 0.5258], ["O", 0.7394, 0.5958, 0.4395], ["Ca", 0.2834, 0.2486, 0.4841], ["O", 0.3692, 0.7312, 0.6572], ["Ca", 0.1715, 0.9408, 0.4159], ["O", 0.9443, 0.8324, 0.3787], ["O", 0.8389, 0.377, 0.7285], ["O", 0.1272, 0.291, 0.2654], ["O", 0.5837, 0.3265, 0.6486], ["Ca", 0.6586, 0.6555, 0.7629], ["O", 0.2308, 0.3063, 0.6672], ["O", 0.6132, 0.7263, 0.5017], ["Ca", 0.2353, 0.1448, 0.2749], ["O", 0.9719, 0.2937, 0.3657], ["Ca", 0.5624, 0.0367, 0.2627], ["Ca", 0.967, 0.1563, 0.4312], ["O", 0.9622, 0.1771, 0.6787], ["O", 0.4035, 0.8053, 0.2703], ["Ca", 0.525, 0.3674, 0.8649], ["Ca", 0.3499, 0.5027, 0.8169], ["Ca", 0.5808, 0.4975, 0.5076], ["Ca", 0.6302, 0.3866, 0.7385], ["Ca", 0.1036, 0.0684, 0.6555], ["O", 0.8378, 0.4907, 0.6139], ["Ca", 0.7583, 0.1045, 0.8682], ["O", 0.6925, 0.9952, 0.7804], ["O", 0.978, 0.5592, 0.8381], ["Ca", 0.2304, 0.8632, 0.2655], ["Si", 0.0135, 0.0542, 0.5377], ["Ca", 0.8408, 0.8104, 0.4648], ["Ca", 0.122, 0.0944, 0.8559], ["O", 0.9606, 0.3834, 0.5086], ["O", 0.5267, 0.0431, 0.8556], ["O", 0.3861, 0.3145, 0.327], ["Ca", 0.7973, 0.7206, 0.8773], ["O", 0.0656, 0.0198, 0.4818], ["O", 0.4039, 0.5411, 0.2502], ["O", 0.4685, 0.4495, 0.746], ["Si", 0.3541, 0.823, 0.502], ["Ca", 0.563, 0.7534, 0.2564], ["O", 0.2788, 0.91, 0.4911], ["Ca", 0.2266, 0.5774, 0.2753], ["O", 0.7395, 0.5657, 0.2879], ["O", 0.7291, 0.2466, 0.2819], ["Si", 0.9988, 0.8777, 0.7514], ["Ca", 0.6543, 0.943, 0.4884], ["Ca", 0.9847, 0.3791, 0.7979], ["Si", 0.4473, 0.2998, 0.3841], ["O", 0.486, 0.696, 0.7623], ["Ca", 0.8911, 0.187, 0.2835], ["Ca", 0.9544, 0.6014, 0.697], ["Ca", 0.8958, 0.0492, 0.7603], ["Ca", 0.7618, 0.2752, 0.3721], ["O", 0.1677, 0.3485, 0.4534], ["O", 0.9292, 0.8781, 0.6944], ["O", 0.0547, 0.9292, 0.2826], ["O", 0.7796, 0.9456, 0.4199], ["O", 0.6341, 0.5454, 0.5931], ["Ca", 0.6654, 0.1612, 0.7573], ["O", 0.073, 0.411, 0.6302], ["Ca", 0.0825, 0.4837, 0.4222], ["O", 0.2749, 0.0088, 0.8419], ["O", 0.101, 0.0999, 0.362], ["Ca", 0.3908, 0.8029, 0.362], ["O", 0.259, 0.6629, 0.5186], ["Ca", 0.0323, 0.585, 0.5649], ["O", 0.7523, 0.4109, 0.4939], ["O", 0.3639, 0.1582, 0.4167], ["Ca", 0.2636, 0.8529, 0.6845], ["Ca", 0.361, 0.5547, 0.6982], ["Ca", 0.4925, 0.1221, 0.4762], ["O", 0.7259, 0.1812, 0.46], ["O", 0.3078, 0.2971, 0.8423], ["O", 0.6855, 0.8694, 0.8873], ["O", 0.9747, 0.9328, 0.5805], ["O", 0.0834, 0.6426, 0.2608], ["O", 0.7744, 0.3113, 0.8398], ["Si", 0.8162, 0.4704, 0.8489], ["O", 0.1044, 0.0423, 0.7592], ["O", 0.2875, 0.6618, 0.8544], ["O", 0.4471, 0.2334, 0.5342], ["Si", 0.848, 0.5507, 0.4568], ["O", 0.4491, 0.4202, 0.4225], ["O", 0.7426, 0.5791, 0.6866], ["Ca", 0.8013, 0.7612, 0.6248], ["Ca", 0.5062, 0.8393, 0.8275], ["O", 0.3742, 0.4651, 0.5418], ["O", 0.5547, 0.5863, 0.8622], ["O", 0.486, 0.1976, 0.7859], ["O", 0.6484, 0.0939, 0.6682], ["Si", 0.9883, 0.955, 0.3357], ["Ca", 0.1617, 0.9066, 0.5672], ["Ca", 0.387, 0.3153, 0.6042], ["O", 0.1452, 0.4143, 0.7347], ["O", 0.6134, 0.7614, 0.347], ["Ca", 0.3939, 0.5889, 0.4558], ["O", 0.9605, 0.6708, 0.4943], ["O", 0.1413, 0.1871, 0.5638], ["Ca", 0.4777, 0.7094, 0.5811], ["O", 0.856, 0.9736, 0.3215], ["O", 0.4015, 0.1012, 0.259], ["O", 0.3969, 0.9347, 0.7667], ["Si", 0.416, 0.0443, 0.8147], ["Ca", 0.6363, 0.5778, 0.3619], ["O", 0.2736, 0.5707, 0.3709], ["O", 0.0221, 0.859, 0.8891], ["O", 0.4413, 0.8276, 0.4494], ["O", 0.6636, 0.8377, 0.6328], ["O", 0.7605, 0.4978, 0.9048], ["Ca", 0.8317, 0.3043, 0.6473], ["O", 0.9665, 0.1802, 0.8321], ["O", 0.9048, 0.5126, 0.4037], ["Si", 0.697, 0.48, 0.6324], ["Si", 0.0999, 0.3281, 0.678], ["Ca", 0.5862, 0.3208, 0.2753], ["O", 0.0902, 0.7408, 0.6267], ["O", 0.7303, 0.2113, 0.5635], ["O", 0.5999, 0.3369, 0.3701], ["Ca", 0.9804, 0.6685, 0.3291], ["Ca", 0.147, 0.7756, 0.8367], ["Ca", 0.7792, 0.0473, 0.6122], ["O", 0.4739, 0.9153, 0.5463], ["Ca", 0.2095, 0.349, 0.3574], ["Ca", 0.5545, 0.8755, 0.7031], ["Si", 0.7173, 0.9202, 0.3598], ["H", 0.7793, 0.9727, 0.2105], ["H", 0.3936, 0.4603, 0.2341], ["H", 0.1616, 0.3271, 0.2302], ["H", 0.7809, 0.6077, 0.2543], ["H", 0.2543, 0.6325, 0.8903], ["H", 0.5469, 0.6465, 0.8873], ["H", 0.6577, 0.8545, 0.9244], ["H", 0.0602, 0.8662, 0.9241]]}, "structure_after_r2scan": {"lattice_angstrom": [[11.424, 0.0, 0.0], [-5.712, 9.894, 0.0], [0.0, 0.0, 24.863]], "sites_fractional": [["W", 0.1776, 0.738, 0.0712], ["Se", 0.8463, 0.4087, 0.0019], ["Se", 0.8422, 0.4043, 0.1382], ["W", 0.3444, 0.0727, 0.0692], ["Se", 0.0103, 0.7354, 0.0045], ["Se", 0.0106, 0.7379, 0.1388], ["W", 0.1769, 0.2385, 0.0692], ["Se", 0.8456, 0.9048, 0.0032], ["Se", 0.8455, 0.9061, 0.1376], ["W", 0.3413, 0.5687, 0.0699], ["Se", 0.0088, 0.239, 0.0028], ["Se", 0.009, 0.237, 0.1369], ["W", 0.5091, 0.9069, 0.069], ["Se", 0.1754, 0.5712, 0.0033], ["Se", 0.177, 0.5707, 0.1383], ["W", 0.5095, 0.406, 0.0688], ["Se", 0.1763, 0.0711, 0.0025], ["Se", 0.1784, 0.0729, 0.137], ["W", 0.6786, 0.7401, 0.0706], ["Se", 0.3423, 0.4048, 0.0015], ["Se", 0.3425, 0.4028, 0.1366], ["W", 0.8428, 0.0706, 0.0699], ["Se", 0.5089, 0.7371, 0.0036], ["Se", 0.5085, 0.7391, 0.1354], ["W", 0.6789, 0.2421, 0.0682], ["Se", 0.3413, 0.9041, 0.0022], ["Se", 0.3447, 0.9076, 0.1371], ["W", 0.8437, 0.5707, 0.0708], ["Se", 0.5104, 0.2399, 0.0012], ["Se", 0.5119, 0.2406, 0.1359], ["W", 0.0108, 0.9041, 0.0705], ["Se", 0.6793, 0.5748, 0.0034], ["Se", 0.6754, 0.571, 0.1374], ["W", 0.0089, 0.4053, 0.0708], ["Se", 0.6776, 0.0727, 0.0018], ["Se", 0.6764, 0.0752, 0.1353], ["Si", 0.7929, 0.2825, 0.5066], ["O", 0.7103, 0.9594, 0.2331], ["O", 0.0722, 0.7806, 0.7493], ["O", 0.6404, 0.9992, 0.3462], ["Ca", 0.5094, 0.1097, 0.6048], ["O", 0.286, 0.038, 0.6339], ["O", 0.8741, 0.8215, 0.7941], ["Ca", 0.3098, 0.2273, 0.756], ["O", 0.1997, 0.8127, 0.3534], ["O", 0.7282, 0.5091, 0.8093], ["Ca", 0.1509, 0.3827, 0.5439], ["O", 0.8756, 0.0523, 0.5235], ["O", 0.7382, 0.5878, 0.4398], ["Ca", 0.2805, 0.24, 0.483], ["O", 0.3662, 0.7219, 0.6558], ["Ca", 0.1652, 0.9311, 0.414], ["O", 0.9359, 0.8206, 0.3751], ["O", 0.8335, 0.3673, 0.7283], ["O", 0.1306, 0.2895, 0.2655], ["O", 0.5794, 0.3163, 0.6485], ["Ca", 0.6539, 0.6471, 0.7623], ["O", 0.2265, 0.2995, 0.6657], ["O", 0.6103, 0.7175, 0.4996], ["Ca", 0.2313, 0.1363, 0.2739], ["O", 0.968, 0.285, 0.364], ["Ca", 0.56, 0.026, 0.2626], ["Ca", 0.9598, 0.1496, 0.4317], ["O", 0.9577, 0.168, 0.6768], ["O", 0.3953, 0.7938, 0.2681], ["Ca", 0.5201, 0.3596, 0.8631], ["Ca", 0.3483, 0.496, 0.8172], ["Ca", 0.5781, 0.4847, 0.5068], ["Ca", 0.629, 0.3791, 0.739], ["Ca", 0.0998, 0.0596, 0.6539], ["O", 0.8327, 0.4809, 0.6131], ["Ca", 0.7534, 0.0938, 0.8662], ["O", 0.6887, 0.9858, 0.7795], ["O", 0.9717, 0.5513, 0.8426], ["Ca", 0.226, 0.8541, 0.2636], ["Si", 0.0103, 0.0435, 0.536], ["Ca", 0.8363, 0.8025, 0.4641], ["Ca", 0.1163, 0.0871, 0.854], ["O", 0.9571, 0.3702, 0.5059], ["O", 0.5231, 0.0344, 0.8554], ["O", 0.3849, 0.3106, 0.3242], ["Ca", 0.7955, 0.7079, 0.8758], ["O", 0.0632, 0.011, 0.4799], ["O", 0.3935, 0.5225, 0.2485], ["O", 0.4656, 0.4411, 0.7468], ["Si", 0.3499, 0.8121, 0.4997], ["Ca", 0.5501, 0.7364, 0.2547], ["O", 0.2746, 0.8992, 0.4884], ["Ca", 0.2174, 0.5646, 0.2744], ["O", 0.7341, 0.5538, 0.2861], ["O", 0.7278, 0.2385, 0.2796], ["Si", 0.9954, 0.8684, 0.7499], ["Ca", 0.6498, 0.9324, 0.4854], ["Ca", 0.9808, 0.373, 0.7982], ["Si", 0.4451, 0.2934, 0.3817], ["O", 0.4817, 0.688, 0.7613], ["Ca", 0.8958, 0.1895, 0.281], ["Ca", 0.9508, 0.5926, 0.6954], ["Ca", 0.8926, 0.0413, 0.7588], ["Ca", 0.7584, 0.2661, 0.3705], ["O", 0.165, 0.3399, 0.4516], ["O", 0.9269, 0.8681, 0.6925], ["O", 0.0502, 0.9205, 0.2795], ["O", 0.7783, 0.9374, 0.4164], ["O", 0.628, 0.5345, 0.5926], ["Ca", 0.6571, 0.1484, 0.7555], ["O", 0.0665, 0.4016, 0.6279], ["Ca", 0.0799, 0.4766, 0.4216], ["O", 0.2706, 0.9995, 0.8422], ["O", 0.0953, 0.0891, 0.3594], ["Ca", 0.3831, 0.7912, 0.3602], ["O", 0.2554, 0.6516, 0.5163], ["Ca", 0.0286, 0.572, 0.5648], ["O", 0.7501, 0.4006, 0.4924], ["O", 0.3586, 0.1507, 0.4135], ["Ca", 0.2609, 0.8449, 0.6835], ["Ca", 0.3558, 0.5458, 0.6979], ["Ca", 0.4873, 0.1118, 0.4731], ["O", 0.7224, 0.1704, 0.4581], ["O", 0.3026, 0.2891, 0.8417], ["O", 0.6785, 0.8589, 0.8877], ["O", 0.9725, 0.922, 0.5787], ["O", 0.0768, 0.6336, 0.2571], ["O", 0.7709, 0.3012, 0.8404], ["Si", 0.8093, 0.4584, 0.8512], ["O", 0.1006, 0.0331, 0.7578], ["O", 0.2792, 0.6514, 0.8518], ["O", 0.4462, 0.2256, 0.5319], ["Si", 0.8464, 0.5414, 0.4559], ["O", 0.448, 0.4132, 0.4205], ["O", 0.7382, 0.5695, 0.6862], ["Ca", 0.7981, 0.7512, 0.6233], ["Ca", 0.4991, 0.8306, 0.8262], ["O", 0.3711, 0.4529, 0.5391], ["O", 0.5533, 0.5812, 0.8617], ["O", 0.4824, 0.1912, 0.7869], ["O", 0.6435, 0.0832, 0.6667], ["Si", 0.9832, 0.9452, 0.3328], ["Ca", 0.1588, 0.8945, 0.5656], ["Ca", 0.3835, 0.3051, 0.6029], ["O", 0.1372, 0.4068, 0.7326], ["O", 0.6112, 0.7525, 0.3435], ["Ca", 0.3914, 0.5785, 0.4548], ["O", 0.9607, 0.6598, 0.4934], ["O", 0.1365, 0.1775, 0.5623], ["Ca", 0.4751, 0.6998, 0.5796], ["O", 0.8514, 0.9655, 0.3168], ["O", 0.3987, 0.0923, 0.2572], ["O", 0.3959, 0.9307, 0.7656], ["Si", 0.4124, 0.0371, 0.8149], ["Ca", 0.6409, 0.5732, 0.3619], ["O", 0.2669, 0.5603, 0.3684], ["O", 0.0172, 0.8574, 0.8899], ["O", 0.4371, 0.8164, 0.4469], ["O", 0.6601, 0.8277, 0.6316], ["O", 0.7468, 0.4813, 0.9066], ["Ca", 0.8258, 0.2941, 0.6468], ["O", 0.9625, 0.1718, 0.8309], ["O", 0.9013, 0.5038, 0.402], ["Si", 0.6918, 0.4701, 0.6321], ["Si", 0.0944, 0.32, 0.6761], ["Ca", 0.5842, 0.312, 0.2734], ["O", 0.0877, 0.7306, 0.6257], ["O", 0.7279, 0.201, 0.5621], ["O", 0.5972, 0.3284, 0.3681], ["Ca", 0.9749, 0.6586, 0.3269], ["Ca", 0.1405, 0.7673, 0.8359], ["Ca", 0.775, 0.0374, 0.6101], ["O", 0.4696, 0.9045, 0.5441], ["Ca", 0.203, 0.3375, 0.3583], ["Ca", 0.5518, 0.8657, 0.7015], ["Si", 0.7131, 0.9115, 0.3568], ["H", 0.7787, 0.9458, 0.2508], ["H", 0.3955, 0.4525, 0.2695], ["H", 0.1875, 0.3349, 0.2349], ["H", 0.7737, 0.5965, 0.2523], ["H", 0.2398, 0.6188, 0.8868], ["H", 0.5561, 0.6539, 0.8829], ["H", 0.6528, 0.8494, 0.9251], ["H", 0.0678, 0.8722, 0.9225]]}, "definitions": "The barrier for holes is the channel's valence edge less the insulator's, and that for electrons is the insulator's conduction edge less the channel's. By our own rule, the glass's valence edge passes over one filled level for every 20 anions, which in oxides usually puts it 0.2 to 0.7 eV under the highest, and with nitrogen can put it further. Its conduction edge passes over up to as many empty levels that are spread over fewer than ten atoms.", "run_times": ["r²SCAN and HSE06 on the channel in our DFT code, 2 runs (3 to 12 atoms): 24 to 45 s each on 16 vCPUs (AMD EPYC, Intel Xeon).", "melt, quench and vibrations of the glass with PET-MAD, 6 runs (110 atoms): 2,308 to 2,383 s each on 4 vCPUs (AMD EPYC).", "r²SCAN relaxation of the glass in our DFT code, 6 runs (110 atoms): 135 to 1,179 s each on 16 vCPUs (AMD EPYC, Intel Xeon).", "levels of the glass in our DFT code, once with HSE06 and twice with dielectric-dependent PBE0, 6 runs (110 atoms): 240 to 661 s each on 16 vCPUs (AMD EPYC).", "melt and quench of the film with PET-MAD, 16 runs (144 atoms): 2,120 to 3,485 s each on 4 vCPUs (AMD EPYC).", "relaxation of the sheet on the film with PET-MAD and D3, 16 runs (180 atoms): 430 to 1,348 s each on 4 vCPUs (AMD EPYC).", "r²SCAN+rVV10 relaxation of the stack in our DFT code, 16 runs (180 atoms): 93 to 253 s each on 16 vCPUs (AMD EPYC, Intel Xeon)."]}